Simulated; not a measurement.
{"formula": "LiInTe2", "space_group": "I-42d", "property": "relaxed structure and ground state", "method": {"name": "vdW-DF3-opt2", "program": "VASP 6.6.1", "in_general": "The crystal is relaxed with density functional theory in VASP, a plane-wave PAW code, using vdW-DF3-opt2, a nonlocal van der Waals functional, with spin. DFT starts from a learned potential's guess (PET-MAD or PET-OMat) where that lies near the starting structure, and from the starting structure too where the guess goes far. A few collinear magnetic orders are tried wherever a moment survives, and the relaxation keeps the starting symmetry unless such an order lowers it. All this is at 0 K, for perfectly ordered crystals, without zero-point energy, spin–orbit coupling or a Hubbard U. VASP gives the energies, forces and stresses, and our own optimiser moves the atoms and the cell, with the stress corrected for the finite cutoff.", "caveats": ["Spin–orbit coupling, which is left out, may narrow this gap. In our tests on 257 tellurides, pooled over methods from PBE and r²SCAN to hybrids and G₀W₀, it took 0.2 eV off the gap in the median, and up to 0.6."]}, "values": {"volume_Å3_per_atom": 33.19, "density_g_per_cm3": 4.71, "formation_energy_eV_per_atom": -0.591, "band_gap_eV": 1.34, "least_direct_gap_eV": 1.34, "magnetic_order": "none"}, "structure": {"cell": {"a": 6.467, "c": 12.698}, "sites": [["Li", "4a", 0, 0, 0], ["In", "4b", 0, 0, 0.5], ["Te", "8d", 0.2404, 0.25, 0.125]], "relaxed_in": "vdW-DF3-opt2", "starting_structure": "a calculated one from the Materials Project", "before_relaxation": {"space_group": "I-42d", "cell": {"a": 6.487, "c": 12.648}, "sites": [["Li", "4a", 0, 0, 0], ["In", "4b", 0, 0, 0.5], ["Te", "8d", 0.2435, 0.25, 0.125]]}}, "notes_on_the_results": {"notes": ["Relaxed LiInTe₂: space group I-42d, 8 atoms in the primitive cell, 33.19 Å³ per atom, 4.71 g/cm³", "Neighbours: Li has 4 Te at 2.75 Å [LiTe₄ tetrahedron]. In has 4 Te at 2.82 Å [InTe₄ tetrahedron]. Te has 2 Li at 2.75 Å and 2 In at 2.82 Å.", "Formation energy: −0.591 eV per atom, from bcc Li (space group Im-3m), tetragonal In (space group I4/mmm) and trigonal Te (space group P3_121).", "Magnetism: no moments survive from a start with parallel spins.", "Band gap (vdW-DF3-opt2): 1.34 eV, direct, at Γ. Spin–orbit coupling, which is left out, may narrow this gap. In our tests on 257 tellurides, pooled over methods from PBE and r²SCAN to hybrids and G₀W₀, it took 0.2 eV off the gap in the median, and up to 0.6."]}, "run_times": {"this_calculation": ["VASP, vdW-DF3-opt2 single point, 2 runs (8 atoms): 32 s (16 k-points, spin-polarised, light settings) and 41 s (75 k-points) on 16 vCPUs.", "The learned potential PET-OMat, finite-difference Hessian to precondition DFT's relaxation (8 atoms): 7 s on 4 vCPUs (Intel Xeon).", "VASP, vdW-DF3-opt2 relaxation (8 atoms, 16 k-points, 3 steps): 78 s on 16 vCPUs (Intel Xeon).", "VASP, vdW-DF3-opt2 single point with band energies (8 atoms, 32 k-points, bands at 42 k-points): 69 s on 16 vCPUs (AMD EPYC).", "Together these used 59 vCPU-minutes."]}}